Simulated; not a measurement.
{"material": "amorphous Si₈₁B₁₉ oxynitride with 6% N", "nominal_atomic_percent": {"B": 6.67, "N": 3.89, "O": 61.01, "Si": 28.43}, "how_its_cells_were_made": "The learned potential PET-MAD-S 1.6 cooled 6 melts of about 98 atoms (starting temperature 4400 to 4500 K) at 120 K/ps, with its pressure corrected to DFT's, to 45% of their starting temperature, and then to 300 K in a few ps. VASP, in r²SCAN+rVV10 without spin, then relaxed each glass's atoms and volume at 0 K. Springs kept the hot anions from pairing. So fast a quench leaves more disorder than a real glass has, and the composition may really crystallise or unmix.", "cell": "Number 6 of 6. One cell's values scatter about the glass's.", "atoms_in_the_cell": {"B": 6, "N": 4, "O": 61, "Si": 29}, "structure": {"method": "A learned potential's quench, last relaxed in r²SCAN+rVV10 by our DFT code.", "cubic_cell_side_angstrom": 11.338, "positions_angstrom": {"B": [[6.45, 10.55, 6.44], [4.65, 6.66, 5.36], [10.47, 0.43, 10.75], [7.0, 8.87, 7.91], [3.89, 3.68, 10.46], [10.67, 5.43, 10.57]], "N": [[0.44, 4.03, 3.45], [9.93, 3.22, 6.29], [5.08, 5.38, 5.78], [7.05, 3.99, 6.38]], "O": [[7.7, 10.42, 1.39], [2.98, 3.01, 3.92], [7.94, 7.88, 8.06], [4.89, 10.83, 9.19], [3.8, 2.46, 9.82], [4.42, 6.8, 10.24], [3.18, 8.73, 9.03], [7.24, 10.24, 10.22], [8.54, 3.24, 8.49], [5.1, 4.28, 10.66], [5.07, 10.4, 2.06], [8.16, 2.56, 10.96], [2.71, 4.37, 10.68], [10.11, 3.29, 1.26], [3.6, 7.37, 5.92], [9.89, 1.2, 9.74], [5.51, 0.66, 0.04], [3.32, 1.37, 7.35], [0.36, 0.68, 0.01], [1.04, 10.76, 2.4], [3.94, 0.77, 4.85], [11.01, 9.21, 4.09], [4.67, 3.51, 7.67], [8.0, 6.7, 1.92], [7.36, 10.08, 7.36], [2.16, 6.24, 8.96], [8.94, 5.62, 7.15], [0.38, 8.44, 1.64], [7.07, 1.18, 9.18], [6.04, 9.7, 5.46], [11.06, 6.62, 11.1], [9.81, 10.64, 11.16], [0.76, 1.86, 4.87], [5.25, 7.37, 4.33], [8.58, 8.32, 11.29], [6.76, 5.12, 3.68], [1.07, 7.86, 5.9], [4.56, 1.58, 2.37], [1.36, 1.89, 2.15], [5.66, 8.6, 8.12], [7.06, 8.95, 3.33], [9.85, 2.25, 3.68], [9.4, 4.98, 10.81], [5.81, 0.41, 6.6], [3.75, 10.22, 6.93], [6.89, 6.24, 10.87], [9.86, 7.9, 6.19], [6.01, 5.57, 8.52], [6.17, 8.31, 0.97], [2.08, 3.63, 8.24], [5.53, 2.93, 4.4], [9.29, 4.84, 3.25], [0.18, 4.66, 9.81], [2.2, 6.06, 4.25], [2.15, 7.62, 11.22], [2.19, 8.63, 3.68], [2.94, 0.24, 0.79], [7.63, 4.21, 1.38], [11.04, 6.62, 4.05], [7.49, 7.39, 5.56], [1.16, 5.99, 1.83]], "Si": [[7.42, 7.36, 0.55], [0.84, 9.27, 2.96], [8.38, 9.93, 11.33], [6.16, 0.1, 9.99], [4.18, 0.37, 6.41], [6.45, 9.56, 1.98], [4.29, 2.04, 3.89], [1.74, 4.72, 9.4], [0.88, 5.69, 3.4], [8.56, 7.13, 6.77], [11.0, 7.9, 5.08], [8.45, 1.99, 9.49], [7.88, 5.25, 2.57], [5.6, 5.72, 10.08], [8.82, 3.78, 0.38], [10.23, 3.6, 2.83], [1.46, 2.65, 3.57], [2.96, 7.34, 9.85], [5.69, 4.66, 7.24], [10.61, 2.45, 5.11], [4.35, 9.57, 8.31], [6.17, 4.32, 4.93], [8.65, 3.98, 7.02], [0.86, 7.18, 0.76], [4.5, 0.38, 1.28], [1.4, 0.53, 1.27], [2.33, 7.55, 4.94], [3.43, 2.69, 8.25], [6.49, 8.34, 4.69]]}}, "density": {"method": "The volume that VASP's r²SCAN+rVV10 gave after the learned potential's quench.", "known_error": "It was 4% from the measured density (root mean square) in 45 oxide glasses and dense films.", "g_per_cm3": 2.18}, "thermal_conductivity": {"method": "Calculated by the harmonic theory of Allen and Feldman, in r²SCAN+rVV10 without spin, by our plane-wave PAW DFT code. That relaxed the cell's atoms again at its volume, to 0.003 eV/Å, and found its force constants by perturbation theory, at 500 eV and Γ. They were interpolated to 4×4×4 wavevectors, with the long-ranged forces of the Born charges. A mode's diffusivity sums its couplings to the others by the heat flux, and we gave that sum's delta function a Gaussian's standard deviation of 1.6 meV, which is four spacings of the lower half of the modes. The modes have Bose–Einstein statistics, and the structure is frozen at every temperature. Anharmonicity, the long free paths of sound waves, any electrons' heat and a film's interfaces are left out.", "known_error": "It usually reads low, and it failed its check on films. For about 55 bulk oxide glasses at room temperature, it gave a median 0.8 of the measured value, and 0.65 to 1.1 for eight in ten. About a quarter of those were measured as diffusivities, which we multiplied by our own heat capacities. For 19 oxide and nitride films the median was 0.8 too, but that range was 0.5 to 1.6, and it predicted the changes between one laboratory's films no better than assuming none. In–Zn and In–Ga–Zn oxides read 0.45 to 0.75, and no oxide of Hf or Zr could be checked. Other temperatures are nearly unchecked, and the cold values can be much lower still, as Si₃N₄'s was at 100 K.", "at_300_k_w_per_m_k": 0.735, "along_x_y_and_z_at_300_k_w_per_m_k": [0.732, 0.742, 0.729], "by_temperature_w_per_m_k": {"100 K": 0.352, "150 K": 0.493, "200 K": 0.596, "250 K": 0.674, "300 K": 0.735, "400 K": 0.82, "500 K": 0.876, "600 K": 0.913}}, "dielectric_response": {"method": "Perturbation theory in r²SCAN+rVV10 by our DFT code, on a shifted 2×2×2 mesh, with the ions' part from the harmonic modes at Γ. One soft mode can dominate that part in a cell.", "known_error": "These weren't themselves checked against measurements. In 356 oxide cells both constants were a median 2% above those of a method in VASP, whose static constant erred by about 25% against measured oxides. That one was 1.6 to 1.8 times too high for five of nine films with much La or Zr, and only 0.4 to 0.6 of the four highest measured constants, those of Nb₂O₅, SrTa₂O₆, LaLuO₃ and a bismuth borate.", "electronic_dielectric_constant": 2.2, "static_dielectric_constant": 3.82, "mean_born_charges_e": {"B": 2.16, "N": -1.9, "O": -1.58, "Si": 3.14}}, "run_times": ["r²SCAN+rVV10 relaxation, perturbation theory with a field and Allen–Feldman sums in our DFT code (100 atoms): 426 s on 16 vCPUs (AMD EPYC)."]}